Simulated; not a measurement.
{"formula": "Rb2(O2)F2", "space_group": "P2_1/c", "property": "electric field gradients and quadrupole couplings", "method": {"name": "r²SCAN", "program": "dft", "known_error": "In our tests on 74 crystals, none a known magnet or with a U, 83 quadrupole couplings lay typically 10% from the measured ones, but small ones can be far off, and in four salts with nearly degenerate d orbitals Fe's Mössbauer splittings were mostly 1.6 to 3 times too large."}, "notes": ["The gradients are for atoms at rest. Vzz is the tensor's principal value of largest size. A coupling is the size of eQVzz/h, for the isotope's tabulated quadrupole moment Q (Stone, IAEA, INDC(NDS)-0833, 2021).", "The gradients are those of the magnetic state, whose order, uneven filling of the orbitals or slight distortion can give a site a gradient or an asymmetry that the structure's symmetry forbids. Where it makes a site's atoms differ, the largest is given. An NQR line leaves out the hyperfine field of that order, which would split it.", "The remaining notes are on the crystal's structure and ground state.", "Where the moments lie on non-metals, the gap in r²SCAN can be far narrower than a hybrid functional's.", "r²SCAN can choose the wrong magnetic order, or give one to a crystal that really has none."], "caution": "The crystal's structure or ground state is in some doubt; see the notes after the results.", "structure": {"cell": {"a": 8.986, "b": 3.889, "c": 7.868, "beta": 103.94}, "sites": [["Rb", "4e", 0.1633, 0.2496, 0.1699], ["O", "4e", 0.5, 0.5374, 0.4258], ["F", "4e", 0.1534, 0.7494, 0.9173]], "relaxed_in": "r²SCAN", "starting_structure": "a calculated one from the Alexandria database"}, "values": {"sites": {"Rb": {"Vzz_1e21_V_per_m2": 6.29, "asymmetry": 0.09, "Vzz_axis": "towards a neighbouring F", "isotope": "87Rb", "quadrupole_coupling_size_MHz": 20.3, "highest_NQR_line_MHz": 10.2}, "O": {"Vzz_1e21_V_per_m2": 14.5, "asymmetry": 0.05, "isotope": "17O", "quadrupole_coupling_size_MHz": 8.97, "highest_NQR_line_MHz": 2.69}, "F": {"Vzz_1e21_V_per_m2": 0.5, "asymmetry": 0.24}}}, "ground_state": {"method": "r²SCAN", "program": "dft", "energy_above_hull_meV_per_atom": 49, "magnetic_order": "ferromagnetic", "kind_of_order_is_decided_in_this_method": false}, "notes_on_the_results": {"notes": ["The remaining notes are on the crystal's structure and ground state.", "The magnetic order is undecided, since the lowest states are too close to rank with confidence."]}, "run_times": {"this_property": ["r²SCAN single point with electric field gradients (12 atoms, 192 k-points, spin-polarised): 20 s on 16 vCPUs (Intel Xeon)."]}}